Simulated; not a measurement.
{"formula": "Li2WO4", "space_group": "R-3", "property": "relaxed structure and ground state", "method": {"name": "LDA", "program": "dft", "in_general": "The crystal is relaxed with density functional theory in a plane-wave PAW code, using LDA, the local density approximation, with spin. DFT starts from a learned potential's guess (PET-MAD or PET-OMat) where that lies near the starting structure, and from the starting structure too where the guess goes far. A few collinear magnetic orders are tried wherever a moment survives, and the relaxation keeps the starting symmetry unless such an order lowers it. All this is at 0 K, for perfectly ordered crystals, without zero-point energy, spin–orbit coupling, a Hubbard U or long-range dispersion forces.", "caveats": ["Its PAW files were made for PBE, and in tests two programs' LDA formation energies typically differed by 0.01 eV per atom, and by 0.02 in oxides."]}, "structure": {"cell": {"a": 14.043, "c": 9.379}, "sites": [["Li", "18f", 0.0225, 0.2119, 0.4127], ["Li", "18f", 0.0286, 0.2182, 0.0847], ["W", "18f", 0.0252, 0.219, 0.7492], ["O", "18f", -0.0009, 0.3298, 0.746], ["O", "18f", 0.0989, 0.2227, 0.906], ["O", "18f", 0.0933, 0.2175, 0.5906], ["O", "18f", 0.0972, 0.2021, 0.2484]], "relaxed_in": "LDA", "starting_structure": "a measured one from the Crystallography Open Database", "before_relaxation": {"space_group": "R-3", "cell": {"a": 14.361, "c": 9.602}, "sites": [["Li", "18f", 0.014, 0.205, 0.409], ["Li", "18f", 0.027, 0.214, 0.089], ["W", "18f", 0.0204, 0.2157, 0.7493], ["O", "18f", 0.001, 0.3285, 0.7498], ["O", "18f", 0.0909, 0.2147, 0.9007], ["O", "18f", 0.097, 0.2205, 0.5972], ["O", "18f", 0.0995, 0.2112, 0.25]]}}, "values": {"volume_Å3_per_atom": 12.71, "density_g_per_cm3": 4.88, "formation_energy_eV_per_atom": -2.482, "band_gap_eV": 5.07, "least_direct_gap_eV": 5.13, "magnetic_order": "none"}, "measured": ["Measured at an unlisted temperature: a = 14.361 Å and c = 9.602 Å (Zachariasen and Plettinger, Acta Crystallographica 14, 229, 1961; COD 2310515). The relaxed volume is 6.6% smaller. In the measured cell, the relaxed fractional coordinates put every atom within 0.13 Å of its measured place."], "notes_on_the_results": {"notes": ["Relaxed Li₂WO₄: space group R-3, 42 atoms in the primitive cell, 12.71 Å³ per atom, 4.88 g/cm³", "Neighbours: Li1 and Li2 have 4 O at 1.88 to 1.95 Å [LiO₄ tetrahedron, angles 97 to 119°]. W has 4 O (3 at 1.77 and 1 at 1.78 Å) [WO₄ tetrahedron, angles 106 to 113°]. O1, O2, O3 and O4 have 1 W at 1.77 to 1.78 Å and 2 Li at 1.88 to 1.95 Å. The shortest Li–Li distance is 3.08 Å, Li–W 3.15 Å and W–W 3.98 Å.", "Formation energy: −2.482 eV per atom, from bcc Li (space group Im-3m), bcc W (space group Im-3m) and O₂ molecules.", "Magnetism: no moments survive from a start with parallel spins.", "Band gap (LDA): 5.07 eV, indirect, from a point near k = (0, 0, 0.12) to a point near k = (0.04, 0.95, 0.03). The least direct gap is 5.13 eV, at a point near k = (0.07, 0.8, 0.07). Here k is in the reciprocal axes of the conventional cell."]}, "run_times": {"this_calculation": ["The learned potential PET-MAD, first guess at the structure, which DFT may not use (42 atoms): 15 s on 4 vCPUs (AMD EPYC).", "LDA single point, 2 runs (42 atoms): 5 s (80 k-points) and 15 s (3×3×3 k-mesh, spin-polarised) on 16 vCPUs (AMD EPYC).", "LDA relaxation (42 atoms, 3×3×3 k-mesh, 6 steps): 10 s on 16 vCPUs (AMD EPYC).", "LDA single point with band energies, 3 runs (42 atoms, 3×3×3 k-mesh): from 6 s (bands at 24 k-points) to 14 s (bands at 47 k-points) on 16 vCPUs, summing to 29 s.", "Together these used 17 vCPU-minutes."]}}